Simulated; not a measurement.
{"formula": "Sr2CaPdPt6B2", "space_group": "R-3m", "property": "plasma frequency and Fermi velocity", "method": {"name": "r²SCAN", "program": "The DFT code and BoltzTraP2 26.3.1", "known_error": "In our tests on 28 metals, its plasma frequencies missed the measured ones by 13% in the median and were mostly too high, most of all in the magnets Fe and FeSn, at 1.7 and 2.6 times the measured."}, "notes": ["BoltzTraP2 interpolated the bands from 5975 irreducible k-points. The sums over the Fermi surface are at 300 K, without spin–orbit coupling. The plasma frequency is Drude's, unscreened. All electrons are taken to have one mean free path λ, which isn't calculated. Correlations that make electrons heavier are left out."], "values": {"plasma_frequency_eV": 2.79, "rms_fermi_velocity_1e5_m_per_s": 5.35, "resistivity_times_mean_free_path_1e-16_ohm_m2": 35.8, "lowest_plasma_frequency_eV": 2.35, "highest_plasma_frequency_eV": 3.52, "resistivity_times_mean_free_path_along_best_axis_1e-16_ohm_m2": 24.2, "resistivity_times_mean_free_path_along_worst_axis_1e-16_ohm_m2": 47.1}, "structure": {"cell": {"a": 5.545, "c": 23.193}, "sites": [["Sr", "6c", 0, 0, 0.1422], ["Ca", "3a", 0, 0, 0], ["Pd", "3b", 0, 0, 0.5], ["Pt", "18h", 0.1657, 0.8343, 0.3974], ["B", "6c", 0, 0, 0.3317]], "relaxed_in": "r²SCAN", "starting_structure": "a calculated one from the Open Quantum Materials Database"}, "ground_state": {"method": "r²SCAN", "program": "dft", "energy_above_hull_meV_per_atom": 0, "magnetic_order": "none"}, "notes_on_the_results": {"notes": ["The plasma frequency is 2.35 eV in the ab plane and 3.52 along c, with a root mean square of 2.79. On their own k-mesh, these sums have 0.18 states per eV and atom at the Fermi level.", "The resistivity times λ is 47.1 × 10⁻¹⁶ Ω m² in the ab plane and 24.2 along c, with a harmonic mean of 35.8."]}, "run_times": {"this_property": ["r²SCAN single point with band energies (12 atoms, 196 k-points, bands at 48 k-points): 19 s on 4 vCPUs (AMD EPYC).", "r²SCAN single point with band energies, 16 runs (12 atoms, 196 k-points): from 14 s (bands at 132 k-points) to 36 s (bands at 1,064 k-points) on 16 vCPUs (AMD EPYC), summing to 7.2 min.", "BoltzTraP2, band interpolation and Boltzmann transport, 5 runs (12 atoms): from 7 s (5 bands, 48 irreducible k-points) to 39 s (6 bands, 2,128 irreducible k-points) on 4 vCPUs (AMD EPYC), summing to 76 s.", "BoltzTraP2, band interpolation and Boltzmann transport (12 atoms, 6 bands, 5,975 irreducible k-points): 2.1 min on 32 vCPUs (Intel Xeon).", "Together these used 3.2 vCPU-hours."]}}